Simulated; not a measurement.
{"formula": "Sr2GeSe4", "space_group": "P2_1", "property": "orbital make-up of the electronic states", "method": {"name": "r²SCAN+rVV10, with Löwdin's projections of the states", "program": "our DFT code", "known_error": "In our tests on 61 crystals, our DFT code and VASP agreed within 0.05 eV on a centre and 1 point on a share nine times in ten, but another choice of orbitals often changes a share by 10 to 60% of itself, and typically moves a centre by 0.1 eV, or by 0.3 for an early metal's d and 0.7 for a metal's p."}, "notes": ["Our DFT code projects the states on free atoms' orbitals, made orthogonal by Löwdin's method, and our own script averages over energy, so counts and shares are approximate.", "A shell's centre is the mean energy of the middle 80% of its filled states, over all its element's atoms, and its marks are the means around their 10% and 90% points. Its count includes its share of the bonds, so a formally empty shell has one too.", "Energies are from the valence-band top, and states are counted down to −17 eV. A shell may have gaps between its marks, so its centre is a mean and needn't be a level. Weight in a distant band can pull a mark far out, and the centre too.", "The shares of the highest filled and the lowest empty state are means over any states that are degenerate with them. Those within 0.3 eV can differ, since a flatter band nearby can outweigh that state.", "The rest of the states lies in shells that aren't named, such as most elements' outer s, or in no orbital, as between the atoms. Most metals' empty p shells aren't projected on, so their neighbours' counts and shares take in part of that weight.", "The empty d shell of Sr is projected on for the shares, and not for the counts.", "The d shell of Sr is wide enough to take in part of the neighbours' states, so its weight in the filled states can be too high.", "These states are calculated without spin–orbit coupling, which would split Se 4p.", "The remaining notes are on the crystal's structure and ground state.", "The gap in r²SCAN+rVV10 is typically 20 to 30% too narrow, by our tests."], "structure": {"cell": {"a": 6.966, "b": 7.119, "c": 8.424, "beta": 107.99}, "sites": [["Sr", "2a", 0.2237, 0, 0.0549], ["Sr", "2a", 0.2555, 0.0113, 0.5646], ["Ge", "2a", 0.2275, 0.4688, 0.8034], ["Se", "2a", 0.0204, 0.7307, 0.2648], ["Se", "2a", 0.0243, 0.739, 0.7488], ["Se", "2a", 0.4112, 0.4251, 0.0855], ["Se", "2a", 0.4198, 0.4398, 0.6189]], "relaxed_in": "r²SCAN+rVV10", "starting_structure": "a calculated one from the Open Quantum Materials Database"}, "values": {"filled_shells": {"Ge 4s": {"electrons_per_atom": 1.3, "centre_eV": -9.45, "lower_mark_eV": -13.5, "upper_mark_eV": -7.1}, "Ge 4p": {"electrons_per_atom": 2.3, "centre_eV": null, "lower_mark_eV": null, "upper_mark_eV": -2.7}, "Se 4p": {"electrons_per_atom": 4.9, "centre_eV": -1.77, "lower_mark_eV": -4.2, "upper_mark_eV": -0.5}}, "shares_within_0.3_eV_of_the_valence_band_top_percent": {"Se 4p": 94, "Sr 4d": 3, "the rest": 2}, "shares_within_0.3_eV_of_the_conduction_band_bottom_percent": {"Se 4p": 43, "Ge 4s": 30, "Sr 4d": 11, "Ge 4p": 2, "the rest": 14}, "shares_of_the_highest_filled_state_percent": {"Se 4p": 95, "Sr 4d": 2, "the rest": 2}, "shares_of_the_lowest_empty_state_percent": {"Se 4p": 44, "Ge 4s": 32, "Sr 4d": 8, "the rest": 15}}, "ground_state": {"method": "r²SCAN+rVV10", "program": "our DFT code", "energy_above_hull_meV_per_atom": 7, "magnetic_order": "none"}, "notes_on_the_results": {"notes": ["Part of Ge 4p lies far down, among the s bands, which pull its lower mark down to −12.1 eV, and can pull its centre too, which comes out at −5.54 eV, so neither is given as a value.", "The remaining notes are on the crystal's structure and ground state.", "The crystal lies 7 meV per atom above another structure of this formula, a measured one (COD 1536638) in space group Ama2."]}, "run_times": {"this_property": ["Our DFT code, r²SCAN+rVV10 single point with density of states, 2 runs (14 atoms, 48 k-points, 504-point k-mesh for the density of states): 1.7 to 1.9 min each on 16 vCPUs (AMD EPYC).", "Of these, the runs added for the analysis of the shells (methods run: r²SCAN+rVV10) used 31 vCPU-minutes.", "Of these, the runs added for the analysis of the band edges (methods run: r²SCAN+rVV10) used 27 vCPU-minutes.", "A calculation may also rest on runs that weren't added for it."]}}